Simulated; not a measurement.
{"formula": "Ag2PbF6", "space_group": "P-1", "property": "Bader charges", "method": {"name": "r²SCAN+rVV10, with Bader's analysis of the density", "program": "our DFT code", "known_error": "In our tests on over 100 crystals, our DFT code's and VASP's mean charges of an element differed by 0.01 e in the median, and by about 0.3 e at most, in perchlorates, where our DFT code's match a calculation with all the electrons."}, "notes": ["Sites are numbered by element in the order of the structure's list, and are given only where an element's atoms differ by 0.05 e or more.", "A Bader charge is not an oxidation state: in a salt it's usually smaller, and in an alloy it also counts how the atoms share the space.", "Our own script averages the atoms' charges, and gives any maximum of the density on a bond between two like atoms of a non-metal or metalloid to those atoms.", "The values leave out spin–orbit coupling.", "The remaining notes are on the crystal's structure and ground state.", "Without a U, the gap in r²SCAN+rVV10 of a compound with moments on an open d shell can be several times too narrow.", "r²SCAN+rVV10 can choose the wrong magnetic order, or give one to a crystal that really has none."], "values": {"mean_charges_e": {"Ag": 1.24, "Pb": 1.66, "F": -0.69}, "charges_of_unlike_sites_e": {"F1": -0.66, "F2": -0.69, "F3": -0.72}, "mean_basin_volumes_Å3": {"Ag": 15.9, "Pb": 21.3, "F": 14.0}}, "structure": {"cell": {"a": 4.168, "b": 5.409, "c": 6.709, "alpha": 111.01, "beta": 100.98, "gamma": 93.81}, "sites": [["Ag", "2i", 0.438, 0.2947, 0.6788], ["Pb", "1a", 0, 0, 0], ["F", "2i", 0.0578, 0.7265, 0.3048], ["F", "2i", 0.3365, 0.2569, 0.3565], ["F", "2i", 0.4767, 0.7502, 0.0189]], "relaxed_in": "r²SCAN+rVV10", "starting_structure": "a calculated one from the Alexandria database"}, "ground_state": {"method": "r²SCAN+rVV10", "program": "our DFT code", "energy_above_hull_meV_per_atom": 62, "magnetic_order": "antiferromagnetic"}, "notes_on_the_results": {"notes": ["The remaining notes are on the crystal's structure and ground state.", "The crystal's relaxation began in space group C2/m with 9 atoms in the primitive cell, and didn't keep that symmetry.", "Another structure of this formula, one from Alexandria in space group P2_1/c, lies 18 meV per atom below the crystal."]}, "run_times": {"this_property": ["Our DFT code, r²SCAN+rVV10 single point with Bader charges (18 atoms, 150 k-points, spin-polarised): 23 s on 16 vCPUs (AMD EPYC)."]}}